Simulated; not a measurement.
{"formula": "Ba3Al2Ge2", "space_group": "C2/m", "property": "electric field gradients and quadrupole couplings", "method": {"name": "r²SCAN", "program": "dft", "known_error": "In our tests on 74 crystals, 83 quadrupole couplings of various elements lay typically 10% from the measured ones, and within 25% four times in five, though small ones can be far off."}, "notes": ["The gradients are for atoms at rest. Vzz is the tensor's principal value of largest size. A coupling is the size of eQVzz/h, for the isotope's tabulated quadrupole moment Q (Stone, IAEA, INDC(NDS)-0833, 2021). A site's number counts its element's sites in the structure's order."], "caution": "Some of these results are doubtful; see the notes after them.", "structure": {"cell": {"a": 12.638, "b": 4.822, "c": 8.188, "beta": 115.03}, "sites": [["Ba", "2a", 0, 0, 0], ["Ba", "4i", 0.1734, 0, 0.602], ["Al", "4i", 0.2991, 0, 0.0737], ["Ge", "4i", 0.4986, 0, 0.6625]], "relaxed_in": "r²SCAN", "starting_structure": "a calculated one from the Alexandria database"}, "values": {"sites": {"Ba1": {"Vzz_1e21_V_per_m2": -7.34, "asymmetry": 0.11, "isotope": "137Ba", "quadrupole_coupling_size_MHz": 41.9, "highest_NQR_line_MHz": 21.0}, "Ba2": {"Vzz_1e21_V_per_m2": 11.1, "asymmetry": 0.87, "isotope": "137Ba", "quadrupole_coupling_size_MHz": 63.4, "highest_NQR_line_MHz": 35.4}, "Al": {"Vzz_1e21_V_per_m2": 1.04, "asymmetry": 0.72, "Vzz_axis": "at 74° to its shortest bond (to Ge)", "isotope": "27Al", "quadrupole_coupling_size_MHz": 3.68, "highest_NQR_line_MHz": 1.02}, "Ge": {"Vzz_1e21_V_per_m2": 11.2, "asymmetry": 0.5, "isotope": "73Ge", "quadrupole_coupling_size_MHz": 53.3, "highest_NQR_line_MHz": 8.7}}}, "ground_state": {"method": "r²SCAN", "program": "dft", "energy_above_hull_meV_per_atom": 96, "magnetic_order": "none"}, "notes_on_the_results": {"notes": ["By Löwdin's projections, Al's p orbital along the axis of Vzz holds 0.78 electrons, and the two across it 0.72 each on average. These counts move charge from anions to cations, so they compare only between sites with like neighbours, and to about 0.03 electron. In our tests an imbalance of under 0.2 electron followed the gradient poorly.", "At Ba1, Ba2 and Ge, a coarser mesh of k-points may change the gradient by up to a quarter, or by 0.04 × 10²¹ V/m² where it is small.", "Where the asymmetry is near 1, Vzz's sign and axis say little.", "The remaining notes are on the crystal's structure and ground state.", "The crystal lies 96 meV per atom above another structure of this formula, one from the Materials Project in space group Immm."]}, "run_times": {"this_property": ["r²SCAN single point with electric field gradients, 2 runs (7 atoms): 15 s (1,920 k-points) and 25 s (864 k-points) on 16 vCPUs.", "r²SCAN single point (7 atoms, 420 k-points): 9 s on 16 vCPUs (Intel Xeon).", "Together these used 13 vCPU-minutes."]}}